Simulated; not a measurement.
{"formula": "Bi2(SeO3)3", "space_group": "P2_1/c", "property": "point defect", "of": {"defect": "Zr on Bi's site", "site": ["Bi", "4e", 0.3313, 0.1332, 0.6887]}, "method": {"name": "r²SCAN supercell at one k-point, searched from several starting structures in PBEsol, corrected for its size, and set against HSE06's band edges", "program": "VASP 6.6.1, with our DFT code for the band edges and the permittivity, and pydefect 0.10.1 for the correction", "known_error": "Twenty donors' levels were 0.15 eV from measured ones on average, but the seven deeper than 0.1 eV were 0.4 off and the worst 1.4; formation energies were 0.5 eV off for Schottky and Frenkel pairs, nearly all in halides, and a like calculation of neutral oxygen vacancies was 0.8 eV off."}, "notes": ["Charges from +1 to −1 were calculated, in a supercell of 112 atoms whose images lie 9.5 Å apart. There, at one mean-value k-point, away from Γ, VASP relaxed eleven defect structures with PBEsol, and then, with r²SCAN, the best at each charge that the defect held. A relaxation stops, often at its first step in the second functional, once it is predicted to gain under 4 meV more in the first or 8 meV in the second, and that gain is counted. One that runs out of steps may have up to 50 meV left. The size correction (after Kumagai and Oba) uses a static permittivity of 15 to 26 by axis. Of two sites it is on the one that is lowest at a charge of +1, by 0.16 eV in PBEsol. Its other charges were started only there, and on another site its levels may differ.", "Where Zr has a partly filled d or f shell, its levels are less sure, since r²SCAN misplaces such a shell.", "Places off the site weren't searched at a charge of +1, and so small an ion may lie lower at one. Only the nearest neighbours are listed, so longer bonds may be left out. In such a compound of Bi, HSE06's gap may be too wide as well as too narrow, and the levels' depths err with it. The edges' error also passes into the formation energies of charged states, and of those with a shallow or localised carrier.", "The remaining notes are on the crystal's structure and ground state.", "With spin–orbit coupling a gap in r²SCAN is usually too narrow, so it needn't be nearer the real one than the gap without."], "caution": "Some of these results are doubtful; see the notes after them.", "values": {"host_band_gap_eV": 4.78, "stable_charges": [1], "further_charges_may_be_stable": true, "transition_levels": [], "formation_energy_with_fermi_level_at_valence_band_top_eV": {"+1": -1.28}, "formation_energy_with_fermi_level_in_mid_gap_eV": 1.11, "growth_for_these_energies": {"favours_the_defect": "most", "chemical_potentials_from_elements_at_0_K_eV": {"Zr": -8.8, "Bi": -1.92}, "in_equilibrium_with": ["elemental Se", "solid ZrO₂ from the Materials Project", "solid Zr(SeO₃)₂ (structure by analogy)"]}}, "structure": {"cell": {"a": 13.543, "b": 4.735, "c": 15.402, "beta": 117.67}, "sites": [["Bi", "4e", 0.1534, 0.1377, 0.3439], ["Bi", "4e", 0.3313, 0.1332, 0.6887], ["Se", "4e", 0.0682, 0.7165, 0.1234], ["Se", "4e", 0.3293, 0.6224, 0.5185], ["Se", "4e", 0.4286, 0.5934, 0.8673], ["O", "4e", 0.0452, 0.6505, 0.7181], ["O", "4e", 0.057, 0.0506, 0.4326], ["O", "4e", 0.1567, 0.0551, 0.6827], ["O", "4e", 0.2131, 0.7039, 0.4109], ["O", "4e", 0.288, 0.6789, 0.6061], ["O", "4e", 0.2976, 0.0359, 0.293], ["O", "4e", 0.3179, 0.2377, 0.0102], ["O", "4e", 0.4127, 0.5573, 0.3395], ["O", "4e", 0.4892, 0.0337, 0.3003]], "relaxed_in": "r²SCAN", "starting_structure": "a measured one from the Crystallography Open Database"}, "ground_state": {"method": "r²SCAN", "program": "our DFT code", "energy_above_hull_meV_per_atom": 0, "magnetic_order": "none"}, "notes_on_the_results": {"notes": ["Aligned by the mean electrostatic potential, HSE06's valence-band top lies 0.52 eV below r²SCAN's, and its conduction-band bottom 0.30 eV above r²SCAN's, whose gap is 3.96 eV with the supercell's settings. These values leave out spin–orbit coupling, which narrows the ground state's gap by 0.72 eV. Unless it is said below, a deep level stays put while those edges move, so its depth changes by that edge's shift.", "At a charge of +1, it has 8 O at 2.11 to 2.42 Å, where Bi had 7 O at 2.25 to 2.74 Å. At a charge of −1, it has 8 O at 2.01 to 2.58 Å, where Bi had 7 O at 2.25 to 2.74 Å, and one O atom has moved 1.2 Å off its site.", "The following capture's numbers are only for information, and aren't settled, since the energy of one of its two charges isn't. At a charge of −1 the defect can capture a hole from the valence-band top, which frees 2.66 eV. The atoms then move, by 6.2 amu^½ Å in mass-weighted distance, and give 1.01 eV to phonons, so the emission peaks at 1.64 eV. Of that relaxation, 0.26 eV is the correction for the cell's size, mostly for the ions' polarisation beyond it. The motion and its forces are only those within the cell. By the forces that set off that motion, the phonons' mean energy is 52 meV, and so the Huang–Rhys factor is 19. That makes the band 0.54 eV wide at half its height in the cold, and 0.62 eV at 300 K. The two states' parabolas cross 0.67 eV up, which is the classical barrier to capture without light. Any error in HSE06's gap passes into these energies. This capture is at the level (0/−1), 2.66 eV above the valence-band top and 2.12 eV below the conduction-band bottom. That isn't among the levels above, since the state at a charge of 0 misses being stable by 0.37 eV where it comes nearest. In that state, with one unpaired electron and 54% of the atoms' spin on one Se, it has 8 O at 2.04 to 2.47 Å, where Bi had 7 O at 2.25 to 2.74 Å, and one O atom has moved 0.7 Å towards the defect's site.", "At a charge of −1, but for the move of the conduction-band bottom to HSE06's, electrons are bound hardly more deeply than in the perfect crystal, if at all, and may lie on the host. So that charge isn't counted. Whether a charge more negative than +1 is stable isn't known, since that turns on an energy that this method can't give.", "These numbers aren't settled, and are only for information. With the Fermi level at the valence-band top, the formation energy came out at 2.12 eV at a charge of 0 and 4.78 eV at −1. Counted from the valence-band top, the runs put the level (+1/−1) at 3.03 eV.", "O₂ is taken as no richer than at 1000 K and 1 bar, and all else is at 0 K. With the Fermi level less than 1.28 eV above the valence-band top its energy is below zero, so it would form until it had pushed the Fermi level back.", "The remaining notes are on the crystal's structure and ground state.", "The ground state's band edges weren't searched for again with spin–orbit coupling, so its gap with that may be too wide.", "Without spin–orbit coupling, a wide gap in r²SCAN of an oxide of Bi is typically within about 10% of the measured edge of absorption."]}, "run_times": {"this_property": ["Our DFT code, HSE06 single point with band energies (56 atoms, 8 k-points, bands at 5 k-points): 7.0 min on 32 vCPUs (AMD EPYC).", "Our DFT code, r²SCAN single point with band energies (56 atoms, 30 k-points, bands at 4 k-points): 17 s on 16 vCPUs (AMD EPYC).", "Our DFT code, r²SCAN DFPT Γ-point phonons, permittivity and Born charges with their ground state (56 atoms, 15 k-points, further k-points of its own for the field's response): 7.0 min on 16 vCPUs (AMD EPYC).", "pydefect, finite-size charge corrections, 11 runs: 2 to 4 s each on 4 vCPUs (AMD EPYC), summing to 26 s.", "Its runs, timed or not, include those on the perfect crystal, and any on an element, but not those behind its hull of competing phases."]}}